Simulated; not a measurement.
{"what": "The passage of one Ni atom through monolayer h-BN with a four-atom hole (one B and its three neighbours).", "series": ["Metals through monolayer h-BN with a four-atom hole (one B and its three neighbours) (the metal changes)", "Ni through openings in monolayer h-BN (the opening changes)"], "method": "Plane-wave PAW DFT in our DFT code, with a smooth cutoff about 510 eV, Gaussian smearing of 0.01 eV, a dipole correction and a search for lower electronic states at each minimum and top. Structures, and every value that names no other method, are from r²SCAN+rVV10 on Γ alone, at its own lattice constant. The values of HSE06+rVV10, rev-vdW-DF2, RPBE are single points at those structures, and not their own minima or saddles. HSE06's rVV10 has our DFT code's own fitted damping. RPBE has no dispersion. The periodic cell is neutral, with one guest, and the sheet free-standing, with no substrate, metal film or field. Energies are static, with no zero-point or thermal terms, and with collinear spin and no spin–orbit coupling.", "search": "The learned potential PET-MAD-S 1.6 proposed the structures: it dropped the atom on up to ten spots of each face (or of one, where they're alike) and put it at 16 random places in the sheet, all within 3.1 Å of the defect's middle. The minima and tops given here were then relaxed in r²SCAN+rVV10, with every atom free and the cell fixed, the tops by a climbing elastic band. The atom was also dropped into the widest channel in r²SCAN+rVV10 itself. The path is the lowest over all those hops, which may be joined through copies by symmetry. Hops that looked far lower than the highest weren't climbed. No path was tried on which the atom stays behind in place of one of the sheet's, so a lower route may exist.", "lab_check": "The barriers are unchecked, as we found no measured one for a metal's passage through a known opening. Against related measurements, mostly on supported sheets or bulk crystals, r²SCAN+rVV10 missed two of our marks. Taking a top under the free atom's energy plus 0.3 eV as passable, it gave 4 of 5 reported outcomes (3 of them inferred with DFT's help), but not the only one that was blocked, Au at bilayer silica. For K on graphene it gave a binding 46% (0.46 eV) stronger, and a height just over 7% lower, than those on graphite, against marks of 25% and 7%. It met our marks on 6 bond lengths in graphene's holes (1.2% off on average; 4 are EXAFS fits of N-doped carbon powders) and on adatoms' sites and magnetism (5 of 6 right, but not Co's site).", "known_errors": "The search can miss a lower path or minimum. A second one, with other random starts and twice the effort, moved 5 of 58 random cases' barriers by over 0.1 eV: one down by 0.4 eV (53%), and four up by 8 to 14%. Another learned potential led DFT to a barrier over 0.1 eV lower in 2 of 27 (by 4 to 5%), and to such a deeper minimum in 1 of 28 (by 7% of its binding). Cells about twice as large moved 10 barriers by 0.05 eV on average (1.5% of their mean, but 45% of the smallest), and their binding energies by up to 7%, though the cases that depend most on the k-mesh weren't among them. In 4 cases VASP, on the same structures, differed by up to 0.02 eV in the barrier (at most 8%) and up to 0.13 eV in the binding energy (29% of that one).", "definitions": "A minimum counts if the guest has pulled none of the sheet's atoms from its place and lies within 3.9 Å of the defect's axis, or else only where no other was found. A landing is the lowest such one that an atom dropped from that side relaxed into, which can lie within the sheet, or at which the proposed paths stopped at over 0.5 Å from the middle on that side, if the way from there has the same top. A barrier is the path's top over that landing, so it leaves out the energy to get away again afterwards. The binding energy is the free atom's and the empty sheet's, less that of the deepest minimum that counts, which needn't lie on the path. A height is over the sheet's middle plane, as that lies about the atom. The solid metal is fcc Ni.", "empty_sheet": {"cell": "B35N33", "unstrained_lattice_constant_A": 2.499, "faces_are_alike": true, "widest_straight_channel_radius_to_the_nuclei_A": 2.35, "buckling_A": 0.0, "cell_moment_muB": {"r²SCAN+rVV10": 0.0, "HSE06+rVV10": 0.0, "rev-vdW-DF2": 0.0, "RPBE": 0.0}, "highest_filled_and_lowest_empty_level_from_the_upper_vacuum_eV": {"r²SCAN+rVV10": [-6.24, -2.05], "HSE06+rVV10": [-6.78, -1.82]}, "about": "This is the lowest form that was found from starts near the plain cut. One whose atoms have hopped to other sites could be lower.", "largest_move_as_the_opening_relaxed_A": 0.27}, "free_atom_moment_muB": {"r²SCAN+rVV10": 2.0, "HSE06+rVV10": 2.0, "rev-vdW-DF2": 2.0, "RPBE": 2.0}, "outcome": "From above the atom relaxes as far as it does from below, so no barrier was found on the way in. What holds it back is the depth of its minimum. In r²SCAN+rVV10 the opening holds the atom 3.2 eV more tightly than the perfect sheet does, so getting away costs more than passing.", "energies": {"barrier_from_above_eV": {"r²SCAN+rVV10": 0.0}, "binding_energy_eV": {"r²SCAN+rVV10": 3.9, "HSE06+rVV10": 3.1, "rev-vdW-DF2": 3.98, "RPBE": 3.17}, "deepest_minimum_over_the_solid_metal_eV": {"r²SCAN+rVV10": 0.95}, "deepest_minimum_over_an_adatom_on_the_perfect_sheet_eV": {"r²SCAN+rVV10": -3.24, "HSE06+rVV10": -2.87, "rev-vdW-DF2": -2.87, "RPBE": -2.74}}, "agreement": {"binding_energy": "The 4 functionals span 0.88 eV (23% of r²SCAN+rVV10's value), and agree on the sign."}, "landing_from_above": {"height_A": 0.0, "nearest_neighbours_A": {"B": [1.9, 1.9]}, "guest_hirshfeld_moment_muB": 0.0, "guest_bader_charge_e": -0.07, "largest_move_of_a_sheet_atom_A": 0.22, "cell_moment_muB": {"r²SCAN+rVV10": 0.0, "HSE06+rVV10": 0.0, "rev-vdW-DF2": 0.0, "RPBE": 0.0}, "highest_filled_and_lowest_empty_level_from_the_upper_vacuum_eV": {"r²SCAN+rVV10": [-4.15, -2.17], "HSE06+rVV10": [-5.03, -1.94]}}, "structures": {"about": "Cartesian positions in Å, from r²SCAN+rVV10, of the guest and of 24 of the sheet's atoms about its way.", "cell": [[14.996, 0.0, 0.0], [-7.498, 12.987, 0.0], [0.0, 0.0, 14.0]], "empty": ["B -1.00 2.13 0.00", "N -1.22 3.57 0.00", "B 1.34 -1.93 0.00", "N 2.48 -2.84 0.00", "B 2.34 -0.19 0.00", "N 3.70 -0.73 0.00", "B 1.00 2.13 0.00", "N 2.26 1.31 0.00", "B 0.00 4.34 0.00", "N 1.22 3.57 0.00", "B 3.76 -2.17 0.00", "B 3.61 2.09 0.00", "B -4.96 -0.01 0.00", "N -3.70 -0.73 0.00", "B -2.49 -4.29 0.00", "N -1.23 -4.98 0.00", "B -3.76 -2.17 0.00", "N -2.48 -2.84 0.00", "B -2.34 -0.19 0.00", "B -3.61 2.09 0.00", "N -2.26 1.31 0.00", "B 0.00 -4.17 0.00", "B -1.34 -1.93 0.00", "N 0.00 -2.61 0.00"], "landing_from_above": ["Ni -0.52 -0.30 0.00", "B -1.12 2.17 0.00", "N -1.23 3.61 0.00", "B 1.32 -2.05 0.00", "N 2.51 -2.87 0.00", "B 2.35 -0.17 0.00", "N 3.69 -0.74 0.00", "B 1.02 2.12 0.00", "N 2.28 1.32 0.00", "B -0.01 4.35 0.00", "N 1.20 3.56 0.00", "B 3.76 -2.18 0.00", "B 3.62 2.09 0.00", "B -4.95 0.01 0.00", "N -3.68 -0.69 0.00", "B -2.47 -4.30 0.00", "N -1.23 -5.03 0.00", "B -3.70 -2.13 0.00", "N -2.44 -2.84 0.00", "B -2.39 0.01 0.00", "B -3.70 2.17 0.00", "N -2.41 1.47 0.00", "B 0.03 -4.29 0.00", "B -1.19 -2.07 0.00", "N 0.07 -2.82 0.00"]}, "run_times": ["relaxation with r²SCAN+rVV10 in our DFT code (2 atoms): 4 s on 8 vCPUs (AMD EPYC).", "starting structures, relaxed by the learned potential PET-MAD-S 1.6 (68 atoms): 52 s on 4 vCPUs (AMD EPYC).", "r²SCAN+rVV10 relaxations in our DFT code, with searches for lower electronic states, 23 runs (68 to 69 atoms): 28 to 362 s each on 16 vCPUs (AMD EPYC).", "a search for resting places and paths, by the learned potential PET-MAD-S 1.6 (69 atoms): 89 s on 8 vCPUs (Intel Xeon).", "single points in our DFT code, with searches for lower electronic states, by r²SCAN+rVV10, rev-vdW-DF2, RPBE, 3 runs (1 to 69 atoms): 40 to 164 s each on 16 vCPUs (AMD EPYC).", "HSE06+rVV10 single point in our DFT code, started from r²SCAN+rVV10's, with searches for lower electronic states, 3 runs (1 to 69 atoms): 24 to 33 s each on one H200.", "r²SCAN+rVV10 relaxation of the solid metal in our DFT code (1 atoms): 9 s on 8 vCPUs (AMD EPYC)."]}